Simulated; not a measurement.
{"material": "amorphous Al₆₉Zn₁₈Si₁₃ oxide", "family": "silicate glasses and oxynitrides", "design": {"base": "Al", "second": "Si", "second_percent": 13, "third": "Zn", "third_percent": 18, "fourth": null, "fourth_percent": 0, "nitrogen": 0}, "nominal_atomic_percent": {"Al": 27.88, "O": 59.6, "Si": 5.25, "Zn": 7.27}, "method": "One cell of this glass, which learned potentials quenched from the melt and DFT then relaxed. One cell's values scatter about the glass's. Springs kept the hot anions from pairing. So fast a quench leaves more disorder than a real glass has, and the composition may really crystallise or unmix. VASP then calculated the cells in r²SCAN+rVV10 at one k-point, without spin. A cell counts as relaxed if no force is over 0.15 eV/Å. A learned potential proposes how the ions follow a strain or a field, and directions in which it slides are pinned. That can leave one cell's modulus a fifth too high. The moduli are Voigt's averages, an upper bound. Neighbours are counted within 1.32 times the cation's usual distance to its three nearest anions, and their means are over the cations. The mean bond length averages each kind of bond's median. The formation energy is from the elements' crystals and molecules, whose runs had their own cutoff and k-meshes, with no correction. The electrons' responses are plain r²SCAN's. The spectrum is of independent electrons on a finer mesh, with the empty bands raised by HSE06's shift. Tauc's line is fitted where α is 30,000 to 200,000 per cm, and no gap is given where it ends well below the cells' lowest transitions. The index is at 633 nm, from ε∞ in a finite field, with that spectrum's dispersion.", "check_against_measurements": {"summary": "Against measurements on dense films and bulk glasses of oxides and oxynitrides, this method's mean error, and its root-mean-square error in a change, were: density 1% low and 5% (45 cases); Young's modulus 18% low and 21% (29 cases); index 1% high and 3% (34 cases); dielectric constant κ 3% low and 37% (76 cases); Tauc gap 13% low and 23% (31 cases, and 1 with no value). Over amorphous materials of all sorts, they were 1% high and 2% for 50 bond lengths, and 1% high and 13% for 53 coordination numbers. No formation energy or thermal conductivity was compared.", "properties": {"density": {"bar": "met", "least_change_taken_as_resolved": "12%"}, "Young's modulus": {"bar": "missed, with an error in a change of 21% (23% among films), against a bar of 11% and 64% for predicting no change", "least_change_taken_as_resolved": "26%"}, "refractive index": {"bar": "missed, with an error in a change of 4.1% among films, against a bar of 3.5% and 19% for predicting no change", "least_change_taken_as_resolved": "7%"}, "dielectric constant κ": {"bar": "missed, with an error in a change of 37% (45% among films), against a bar of 15% and 90% for predicting no change", "least_change_taken_as_resolved": "57%"}, "Tauc gap": {"bar": "missed, with an error in a change of 23%, against a bar of 9% and 39% for predicting no change", "least_change_taken_as_resolved": "26%"}, "mean bond length": {"bar": "missed, with an error in a change of 2.7% among films, against a bar of 2% and 22% for predicting no change", "least_change_taken_as_resolved": "4%"}, "mean coordination number": {"bar": "missed, with an error in a change of 13% (15% among films), against a bar of 10% and 69% for predicting no change", "least_change_taken_as_resolved": "17%"}}}, "atoms_in_the_cell": {"Al": 28, "O": 60, "Si": 5, "Zn": 8}, "density_g_per_cm3": 3.464, "mean_coordination": 4.439, "mean_bond_length_angstrom": 1.822, "formation_energy_ev_per_atom": -2.914, "failures": ["It gave no elastic constants. They came out unstable, which this method's noise can cause."], "structure_from_the_learned_potential": {"cubic_cell_side_angstrom": 10.477, "positions_angstrom": {"Al": [[2.755, 3.444, 3.409], [3.412, 2.658, 0.175], [7.803, 5.253, 3.058], [0.868, 0.278, 6.786], [8.694, 0.914, 6.756], [10.106, 1.918, 4.238], [3.806, 9.71, 6.666], [1.489, 7.98, 5.815], [4.855, 1.679, 5.29], [2.242, 5.9, 7.592], [7.662, 1.421, 2.001], [3.19, 8.822, 1.809], [6.551, 9.832, 5.298], [2.452, 0.427, 3.998], [9.382, 1.085, 9.814], [4.846, 7.109, 6.62], [3.653, 6.552, 3.728], [1.964, 8.579, 8.9], [0.649, 4.912, 5.17], [4.692, 5.004, 9.038], [6.997, 9.4, 10.419], [1.085, 2.784, 8.652], [6.938, 6.143, 0.355], [0.764, 7.43, 3.091], [9.19, 3.789, 10.475], [9.592, 9.043, 8.576], [7.842, 8.624, 2.266], [8.357, 3.906, 5.972]], "O": [[7.603, 10.118, 6.627], [8.45, 9.992, 9.692], [8.523, 5.14, 7.164], [3.087, 7.894, 6.815], [2.245, 10.055, 5.592], [2.194, 4.122, 5.018], [9.068, 4.539, 2.072], [5.899, 0.707, 4.329], [1.048, 6.262, 6.307], [5.577, 9.551, 9.48], [7.15, 10.193, 1.583], [6.35, 6.674, 7.464], [10.071, 0.83, 5.649], [5.213, 8.849, 5.973], [3.374, 1.909, 4.382], [0.448, 8.864, 9.906], [8.721, 1.718, 3.283], [4.006, 5.636, 7.543], [9.956, 3.53, 5.238], [7.815, 4.792, 10.126], [1.82, 2.228, 10.128], [3.141, 9.898, 8.357], [8.355, 2.141, 0.444], [3.579, 10.171, 2.844], [1.798, 4.238, 7.998], [8.733, 7.536, 8.445], [1.07, 3.625, 2.687], [4.655, 0.836, 6.798], [3.172, 9.17, 0.094], [10.36, 8.263, 4.522], [4.015, 7.361, 2.202], [9.886, 0.391, 8.083], [9.853, 2.722, 9.119], [3.256, 2.46, 1.923], [1.002, 1.143, 3.402], [0.092, 5.757, 3.716], [5.486, 3.418, 9.046], [1.667, 1.748, 7.321], [4.3, 1.183, 10.241], [4.827, 6.431, 4.992], [7.244, 7.831, 0.754], [1.415, 8.887, 2.008], [8.242, 6.996, 3.277], [6.16, 2.337, 1.837], [1.089, 6.306, 1.696], [9.543, 8.672, 1.829], [5.369, 6.174, 10.109], [0.006, 0.512, 0.714], [2.014, 6.846, 9.06], [4.926, 3.278, 6.029], [6.485, 5.406, 1.929], [7.379, 4.497, 4.588], [3.492, 4.451, 10.378], [8.304, 7.368, 5.924], [2.218, 7.468, 4.187], [3.811, 4.866, 3.121], [0.284, 4.433, 0.432], [0.751, 8.93, 7.369], [7.749, 9.155, 4.061], [7.773, 2.419, 6.764]], "Si": [[8.756, 7.927, 4.552], [0.208, 4.921, 2.131], [7.955, 6.64, 7.342], [0.21, 9.393, 0.988], [4.127, 10.178, 9.678]], "Zn": [[4.534, 5.577, 1.387], [1.167, 1.937, 1.536], [2.855, 3.158, 6.545], [5.48, 4.683, 4.878], [4.8, 1.17, 2.441], [6.508, 3.27, 0.207], [5.948, 2.35, 7.561], [1.781, 5.56, 10.433]]}}, "structure_relaxed_by_dft": {"cubic_cell_side_angstrom": 10.448, "positions_angstrom": {"Al": [[2.754, 3.431, 3.398], [3.433, 2.661, 0.144], [7.774, 5.228, 3.042], [0.876, 0.28, 6.771], [8.675, 0.9, 6.748], [10.083, 1.905, 4.229], [3.794, 9.673, 6.646], [1.479, 7.97, 5.789], [4.857, 1.678, 5.273], [2.238, 5.911, 7.551], [7.625, 1.42, 2.013], [3.181, 8.789, 1.803], [6.546, 9.801, 5.301], [2.45, 0.421, 3.98], [9.355, 1.092, 9.79], [4.843, 7.085, 6.602], [3.657, 6.543, 3.723], [1.949, 8.57, 8.904], [0.639, 4.898, 5.156], [4.648, 4.995, 9.019], [6.974, 9.372, 10.389], [1.08, 2.79, 8.613], [6.913, 6.131, 0.336], [0.758, 7.424, 3.079], [9.155, 3.779, 0.01], [9.56, 9.026, 8.546], [7.808, 8.592, 2.268], [8.319, 3.877, 5.953]], "O": [[7.614, 10.048, 6.631], [8.419, 9.978, 9.664], [8.494, 5.101, 7.155], [3.083, 7.857, 6.781], [2.242, 10.021, 5.572], [2.185, 4.112, 4.999], [9.036, 4.524, 2.045], [5.912, 0.705, 4.329], [1.031, 6.253, 6.278], [5.563, 9.499, 9.43], [7.119, 10.165, 1.583], [6.34, 6.669, 7.456], [10.046, 0.817, 5.635], [5.208, 8.826, 5.965], [3.381, 1.902, 4.354], [0.432, 8.848, 9.887], [8.694, 1.719, 3.283], [3.998, 5.613, 7.51], [9.926, 3.51, 5.224], [7.781, 4.778, 10.074], [1.845, 2.211, 10.062], [3.121, 9.876, 8.329], [8.318, 2.135, 0.452], [3.582, 10.134, 2.835], [1.791, 4.25, 7.976], [8.721, 7.506, 8.442], [1.077, 3.622, 2.675], [4.645, 0.833, 6.786], [3.154, 9.12, 0.083], [10.34, 8.251, 4.518], [4.015, 7.334, 2.19], [9.876, 0.398, 8.07], [9.826, 2.722, 9.1], [3.251, 2.475, 1.895], [1.005, 1.142, 3.39], [0.086, 5.745, 3.701], [5.384, 3.371, 9.073], [1.668, 1.756, 7.283], [4.302, 1.148, 10.255], [4.841, 6.43, 4.971], [7.228, 7.81, 0.75], [1.414, 8.878, 2.007], [8.212, 6.967, 3.269], [6.137, 2.353, 1.867], [1.084, 6.303, 1.685], [9.514, 8.649, 1.848], [5.346, 6.171, 10.063], [0.006, 0.526, 0.719], [2.014, 6.841, 9.027], [4.919, 3.272, 6.016], [6.462, 5.383, 1.906], [7.352, 4.469, 4.569], [3.461, 4.466, 10.365], [8.317, 7.319, 5.919], [2.217, 7.455, 4.167], [3.835, 4.843, 3.143], [0.284, 4.422, 0.426], [0.748, 8.911, 7.349], [7.719, 9.12, 4.06], [7.736, 2.391, 6.752]], "Si": [[8.737, 7.897, 4.547], [0.207, 4.912, 2.12], [7.942, 6.608, 7.338], [0.201, 9.378, 0.996], [4.116, 10.135, 9.646]], "Zn": [[4.51, 5.55, 1.378], [1.186, 1.947, 1.509], [2.871, 3.165, 6.532], [5.433, 4.651, 4.803], [4.769, 1.171, 2.402], [6.49, 3.285, 0.234], [5.912, 2.344, 7.568], [1.757, 5.557, 10.386]]}}, "run_times": ["melt and quench on the learned potential PET-MAD-S 1.6 (with VASP's single points, to correct its pressure), 6 runs (99 to 102 atoms): 4,097 to 4,565 s each on 4 vCPUs (AMD EPYC).", "r²SCAN+rVV10 relaxation in VASP, 6 runs (99 to 102 atoms): 334 to 810 s each on 16 vCPUs (AMD EPYC, Intel Xeon).", "r²SCAN response to a field in VASP, 4 runs (99 to 102 atoms): 506 to 1,031 s each on 16 vCPUs (Intel Xeon).", "r²SCAN+rVV10 force constants in VASP, 4 runs (99 to 102 atoms): 761 to 1,131 s each on 16 vCPUs (AMD EPYC).", "r²SCAN+rVV10 elastic constants in VASP, 5 runs (99 to 102 atoms): 1,005 to 1,939 s each on 16 vCPUs (AMD EPYC, Intel Xeon).", "HSE06 levels in VASP, 4 runs (99 to 102 atoms): 124 to 178 s each on 16 vCPUs (AMD EPYC).", "r²SCAN optical spectrum in VASP, 4 runs (99 to 102 atoms): 425 to 583 s each on 16 vCPUs (AMD EPYC, Intel Xeon).", "r²SCAN+rVV10 elastic constants in VASP, with no result: 1,765 s on 16 vCPUs (AMD EPYC)."]}